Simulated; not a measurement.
{"formula": "AgMn2S4", "space_group": "Fd-3m", "property": "orbital make-up of the electronic states", "method": {"name": "r²SCAN, with Löwdin's projections of the states", "program": "our DFT code", "known_error": "In our tests on 61 crystals, our DFT code and VASP agreed within 0.05 eV on a centre and 1 point on a share nine times in ten, but another choice of orbitals often changes a share by 10 to 60% of itself, and typically moves a centre by 0.1 eV, or by 0.3 for an early metal's d and 0.7 for a metal's p."}, "notes": ["Our DFT code projects the states on free atoms' orbitals, made orthogonal by Löwdin's method, and our own script averages over energy, so counts and shares are approximate.", "A shell's centre is the mean energy of the middle 80% of its filled states, over all its element's atoms, and its marks are the means around their 10% and 90% points. Its count includes its share of the bonds, so a formally empty shell has one too.", "Energies are from the Fermi level, and states are counted down to −12 eV, or −17 for S 3p. A shell may have gaps between its marks, so its centre is a mean and needn't be a level. Weight in a distant band can pull a mark far out, and the centre too.", "Densities of states are of both spins, and are converged to about 5%, except beside narrow peaks and in dips. Those at the Fermi level are averaged over about 0.1 eV, so beside a steep edge they take in its tail.", "The rest of the states lies in shells that aren't named, such as most elements' outer s, or in no orbital, as between the atoms. Most metals' empty p shells aren't projected on, so their neighbours' counts and shares take in part of that weight.", "The remaining notes are on the crystal's structure and ground state.", "Without a U, r²SCAN can turn an insulating sulfide or selenide with moments into a metal, as r²SCAN did GaV₄S₈ in our tests, though most such metals had no gap in HSE06 either.", "r²SCAN can give a metal moments that are too large, or that the real one lacks, and can choose the wrong order."], "values": {"filled_shells": {"Ag 4d": {"electrons_per_atom": 9.7, "centre_eV": -4.18, "lower_mark_eV": -5.6, "upper_mark_eV": -2.1}, "Mn 3d": {"electrons_per_atom": 5.2, "centre_eV": -3.85, "lower_mark_eV": -5.4, "upper_mark_eV": -2.0}, "S 3p": {"electrons_per_atom": 4.8, "centre_eV": -3.77, "lower_mark_eV": -5.9, "upper_mark_eV": -1.3}}, "states_at_the_fermi_level_per_eV_per_atom": 0.37, "mean_states_per_eV_per_atom_in_ranges_from_the_fermi_level": {"−1.5 to 0 eV": 0.31, "−0.3 to 0 eV": 0.31, "0 to 0.3 eV": 0.47, "0 to 1.5 eV": 0.54}, "shares_at_the_fermi_level_percent": {"S 3p": 59, "Mn 3d": 31, "Ag 4d": 4, "the rest": 6}, "states_at_the_fermi_level_per_eV_per_atom_of_its_element": {"Ag 4d": 0.1, "Mn 3d": 0.4, "S 3p": 0.38}}, "structure": {"origin_choice": 2, "cell": {"a": 10.205}, "sites": [["Ag", "8a", 0.125, 0.125, 0.125], ["Mn", "16d", 0.5, 0.5, 0.5], ["S", "32e", 0.2636, 0.2636, 0.2636]], "relaxed_in": "r²SCAN", "starting_structure": "a calculated one from the Alexandria database"}, "ground_state": {"method": "r²SCAN", "program": "our DFT code", "energy_above_hull_meV_per_atom": 0, "magnetic_order": "ferromagnetic"}, "notes_on_the_results": {"notes": ["Within 1.5 eV of the Fermi level the density of states, per eV and atom and averaged over about 0.1 eV, is highest (1.09) at the upper end of that range. Within 1.5 eV of the Fermi level it is lowest (0.20) at −0.55 eV."]}, "run_times": {"this_property": ["Our DFT code, r²SCAN single point with density of states (14 atoms, 6×6×6 k-mesh, 11×11×11 k-mesh for the density of states, spin-polarised): 33 s on 16 vCPUs (AMD EPYC)."]}}